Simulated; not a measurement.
{"formula": "Ho2Sn2O7", "space_group": "Fd-3m", "property": "Mössbauer parameters", "of": {"nucleus": "119Sn"}, "method": {"name": "r²SCAN", "program": "our DFT code", "known_error": "In our tests its isomer shifts missed 27 measured ones by 0.12 mm/s on average, and its splittings were typically a quarter off, and too large for tin(II)."}, "notes": ["The parameters are for atoms at rest. Velocities are for the γ ray of 23.87 keV. The splitting has the sign of eQVzz, for the excited level's tabulated quadrupole moment Q of −132 mb (Stone, IAEA, INDC(NDS)-0833, 2021).", "The isomer shift is against CaSnO₃ or SnO₂, from the density at the nucleus by a straight line that is fitted to the measured shifts of 27 sites. How well it ranks similar crystals hasn't been tested. Any hyperfine field from the 4f moments of Ho is left out.", "Spin–orbit coupling is left out, which can move the gradients at and beside Sn. In our tests it moved some heavy elements' by next to nothing, and Bi's in Bi₂Se₃ by over half.", "The remaining notes are on the crystal's structure and ground state.", "Ho is calculated as trivalent, with its 4f electrons held in the core, so their moment and levels are left out. Its PAW file is pslibrary's, regenerated with an added f projector that was set by agreement with VASP.", "The gap in r²SCAN is usually too narrow, but the 4f levels that are left out, above all Pr's and Tb's, can really lie inside a wide gap, and make the real one narrower still.", "The ground state's values with spin–orbit coupling are our DFT code's without it, plus the changes that VASP finds in r²SCAN, since our DFT code can't add it with our PAW files that hold 4f electrons in the core."], "structure": {"origin_choice": 2, "cell": {"a": 10.355}, "sites": [["Ho", "16c", 0, 0, 0], ["Sn", "16d", 0.5, 0.5, 0.5], ["O", "8a", 0.125, 0.125, 0.125], ["O", "48f", 0.4112, 0.125, 0.125]], "relaxed_in": "r²SCAN", "starting_structure": "a calculated one from the Materials Project"}, "values": {"sites": {"Sn": {"isomer_shift_mm_per_s": 0.11, "quadrupole_splitting_mm_per_s": -0.84, "Vzz_1e21_V_per_m2": 10.2, "asymmetry": 0, "Vzz_axis": "along ⟨111⟩"}}}, "ground_state": {"method": "r²SCAN", "program": "our DFT code", "energy_above_hull_meV_per_atom": 0, "magnetic_order_without_4f_moments": "none"}, "notes_on_the_results": {"notes": ["By Löwdin's projections, Sn's valence shell holds 0.81 s and 1.49 p electrons, of which the p orbital along the axis of Vzz holds 0.48 electrons, and the two across it 0.50 each on average. These counts move charge from anions to cations, so they compare only between sites with like neighbours, and to about 0.03 electron. In our tests an imbalance of under 0.2 electron followed the gradient poorly. In a few test crystals an s electron was worth about +3.6 mm/s of shift, and a p electron −0.4."]}, "run_times": {"this_property": ["Our DFT code, r²SCAN single point with electric field gradients (22 atoms, 5×5×5 k-mesh): 10 s on 4 vCPUs (AMD EPYC).", "Our DFT code, r²SCAN single point (22 atoms, 5×5×5 k-mesh): 12 s on 4 vCPUs (AMD EPYC).", "Together these used 88 vCPU-seconds."]}}